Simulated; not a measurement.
{"formula": "SrC2O2N2", "space_group": "R3c", "property": "orbital make-up of the electronic states", "method": {"name": "r²SCAN, with Löwdin's projections of the states", "program": "our DFT code", "known_error": "In our tests on 61 crystals, our DFT code and VASP agreed within 0.05 eV on a centre and 1 point on a share nine times in ten, but another choice of orbitals often changes a share by 10 to 60% of itself, and typically moves a centre by 0.1 eV, or by 0.3 for an early metal's d and 0.7 for a metal's p."}, "notes": ["Our DFT code projects the states on free atoms' orbitals, made orthogonal by Löwdin's method, and our own script averages over energy, so counts and shares are approximate.", "A shell's centre is the mean energy of the middle 80% of its filled states, over all its element's atoms, and its marks are the means around their 10% and 90% points. Its count includes its share of the bonds, so a formally empty shell has one too.", "What a shell has below the lowest energy that is counted, as in the 2s bands of N, O and F, is left out, so its count can be short.", "Energies are from the valence-band top, and states are counted down to −12 eV. A shell may have gaps between its marks, so its centre is a mean and needn't be a level. Weight in a distant band can pull a mark far out, and the centre too.", "The shares of the highest filled and the lowest empty state are means over any states that are degenerate with them. Those within 0.3 eV can differ, since a flatter band nearby can outweigh that state.", "The rest of the states lies in shells that aren't named, such as most elements' outer s, or in no orbital, as between the atoms. Most metals' empty p shells aren't projected on, so their neighbours' counts and shares take in part of that weight.", "The empty d shell of Sr is projected on for the shares, and not for the counts.", "The d shell of Sr is wide enough to take in part of the neighbours' states, so its weight in the filled states can be too high.", "The remaining notes are on the crystal's structure and ground state.", "The gap in r²SCAN is typically 20 to 30% too narrow, by our tests."], "structure": {"cell": {"a": 11.914, "c": 12.56}, "sites": [["Sr", "18b", 0.0049, 0.3573, 0], ["C", "18b", 0.1204, 0.022, 0.1416], ["C", "18b", 0.1263, 0.0423, 0.8811], ["O", "18b", 0.141, 0.4278, 0.8132], ["O", "18b", 0.1704, 0.4175, 0.5421], ["N", "18b", 0.023, 0.1247, 0.6405], ["N", "18b", 0.0442, 0.1306, 0.3827]], "relaxed_in": "r²SCAN", "starting_structure": "a measured one from the Crystallography Open Database"}, "values": {"filled_shells": {"C 2p": {"electrons_per_atom": 1.7, "centre_eV": -6.14, "lower_mark_eV": -9.8, "upper_mark_eV": -3.1}, "O 2p": {"electrons_per_atom": 4.8, "centre_eV": -2.88, "lower_mark_eV": -6.3, "upper_mark_eV": -0.7}, "N 2p": {"electrons_per_atom": 3.9, "centre_eV": -3.25, "lower_mark_eV": -9.7, "upper_mark_eV": -0.4}}, "shares_within_0.3_eV_of_the_valence_band_top_percent": {"N 2p": 64, "O 2p": 29, "C 2p": 4, "Sr 4d": 1, "the rest": 2}, "shares_within_0.3_eV_of_the_conduction_band_bottom_percent": {"C 2p": 53, "N 2p": 16, "O 2p": 16, "Sr 4d": 11, "the rest": 5}, "shares_of_the_highest_filled_state_percent": {"N 2p": 64, "O 2p": 29, "C 2p": 5, "Sr 4d": 1, "the rest": 1}, "shares_of_the_lowest_empty_state_percent": {"C 2p": 51, "O 2p": 16, "N 2p": 14, "Sr 4d": 14, "the rest": 5}}, "ground_state": {"method": "r²SCAN", "program": "our DFT code", "energy_above_hull_meV_per_atom": 0, "magnetic_order": "none"}, "run_times": {"this_property": ["Our DFT code, r²SCAN single point with density of states, 2 runs (42 atoms, 4×4×4 k-mesh, 7×7×7 k-mesh for the density of states): 69 to 90 s each on 16 vCPUs (AMD EPYC).", "Of these, the runs added for the analysis of the shells (methods run: r²SCAN) used 18 vCPU-minutes.", "Of these, the runs added for the analysis of the band edges (methods run: r²SCAN) used 24 vCPU-minutes.", "A calculation may also rest on runs that weren't added for it."]}}